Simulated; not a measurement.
{"formula": "ZrReSi2", "space_group": "Pbam", "property": "relaxed structure and formation energy", "method": {"name": "r²SCAN", "program": "our DFT code", "known_error": "On alloys and other crystals with few anions or none in our tests, it missed measured formation enthalpies by 0.05 eV per atom and volumes by 1.5% on average. Its competing phases and elements may have used any of our builds. Put on one zero, their energies agreed within 0.13 meV per atom in nine of ten, but about one magnetic run in fifty ended in another state."}, "notes": ["A learned potential took the relaxation's first steps, and DFT finished it. No distortion of lower symmetry was looked for, except any that an order of spins or orbitals brings, so the crystal may be unstable against one.", "The values with spin–orbit coupling rest on a further run, with no atom moved. All the others leave it out. In our tests on six compounds, our DFT code and VASP differed by 0.01 eV per atom on average in the coupling's effect on the formation energy.", "The hull is built from a list of measured and predicted phases of these elements, in the same method. Most of those were relaxed by a learned potential and then loosely by DFT, which in a few left the potential's cell as it was.", "In our tests the cohesive energies of 22 transition metals missed by 0.4 eV per atom on average, and a compound carries its elements' errors in proportion.", "The states at the Fermi level are averaged over about 0.1 eV.", "A label such as Zr1 counts that element's sites, in the structure's order.", "The formation energy is relative to ω-Zr (lower in r²SCAN than its usual form), hcp Re and diamond Si."], "structure": {"cell": {"a": 9.229, "b": 10.091, "c": 8.077}, "sites": [["Zr", "4g", 0.1709, 0.1796, 0], ["Zr", "8i", 0.1747, 0.4514, 0.2471], ["Re", "4e", 0, 0, 0.2449], ["Re", "8i", 0.0847, 0.7408, 0.2505], ["Si", "4g", 0.0348, 0.6156, 0], ["Si", "4g", 0.129, 0.8976, 0], ["Si", "4h", 0.0356, 0.6149, 0.5], ["Si", "4h", 0.1215, 0.9054, 0.5], ["Si", "8i", 0.1667, 0.1805, 0.3541]], "relaxed_in": "r²SCAN", "before_relaxation": {"source": "a calculated one from the Materials Project", "space_group": "Pbam", "cell": {"a": 9.334, "b": 10.101, "c": 8.099}, "sites": [["Zr", "4g", 0.1686, 0.1804, 0], ["Zr", "8i", 0.1732, 0.4537, 0.2486], ["Re", "4e", 0, 0, 0.2441], ["Re", "8i", 0.0855, 0.7422, 0.25], ["Si", "4g", 0.0342, 0.6166, 0], ["Si", "4g", 0.1319, 0.8998, 0], ["Si", "4h", 0.0276, 0.619, 0.5], ["Si", "4h", 0.1252, 0.9085, 0.5], ["Si", "8i", 0.167, 0.1813, 0.3543]]}}, "values": {"formation_energy_eV_per_atom": -0.667, "energy_above_hull_meV_per_atom": 46, "cohesive_energy_eV_per_atom": 6.31, "band_gap_eV": 0.0, "states_at_fermi_level_per_eV_per_atom": 0.51, "unenhanced_sommerfeld_coefficient_mJ_per_K2_per_mol_of_atoms": 1.19, "density_g_per_cm3": 8.84, "volume_Å3_per_atom": 15.67, "magnetic_order": "none", "formation_energy_with_spin_orbit_eV_per_atom": -0.653, "band_gap_with_spin_orbit_eV": 0.0, "states_at_fermi_level_with_spin_orbit_per_eV_per_atom": 0.5, "dimensions_of_bonding": 3, "is_polar": false, "nearest_neighbours_Å": {"Si–Si": 2.36, "Re–Si": 2.42, "Zr–Si": 2.75}, "neighbours": {"Zr1": "7 Si at 2.79 to 2.88 Å, 6 Re (2 at 3.09, 2 at 3.11 and 2 at 3.21 Å) and 4 Zr (2 at 3.36 and 2 at 3.39 Å)", "Zr2": "8 Si at 2.75 to 2.92 Å, 4 Re (2 at 3.04, 1 at 3.07 and 1 at 3.08 Å) and 3 Zr (1 at 3.36, 1 at 3.37 and 1 at 3.39 Å)", "Re1": "6 Si (4 at 2.53 and 2 at 2.54 Å), 2 Re at 2.73 Å and 4 Zr (2 at 3.04 and 2 at 3.11 Å) [distorted icosahedron]", "Re2": "6 Si at 2.42 to 2.63 Å, 1 Re at 2.73 Å and 5 Zr at 3.04 to 3.21 Å [distorted icosahedron]", "Si1": "1 Si at 2.42 Å, 2 Re at 2.43 Å and 6 Zr at 2.79 to 2.90 Å", "Si2": "4 Re (2 at 2.53 and 2 at 2.60 Å) and 5 Zr (2 at 2.75, 2 at 2.87 and 1 at 2.88 Å)", "Si3": "1 Si at 2.41 Å, 2 Re at 2.42 Å and 4 Zr (2 at 2.90 and 2 at 2.92 Å)", "Si4": "4 Re (2 at 2.53 and 2 at 2.63 Å), 2 Zr at 2.81 Å and 1 Si at 2.95 Å", "Si5": "1 Si at 2.36 Å, 3 Re (1 at 2.52, 1 at 2.54 and 1 at 2.59 Å) and 3 Zr (1 at 2.86 and 2 at 2.87 Å)"}, "lowest_mixture_of_other_formulas": [{"formula": "Re4Si7", "space_group": "Cm", "share_of_atoms": 0.393, "formation_energy_eV_per_atom": -0.421, "structure_is_from": "the Materials Project"}, {"formula": "ZrReSi", "space_group": "P-62m", "share_of_atoms": 0.321, "formation_energy_eV_per_atom": -0.833, "structure_is_from": "the Materials Project"}, {"formula": "ZrSi", "space_group": "Cmcm", "share_of_atoms": 0.286, "formation_energy_eV_per_atom": -0.98, "structure_is_from": "the Materials Project"}], "energy_above_that_mixture_meV_per_atom": 46}, "notes_on_the_results": {"notes": ["Another structure of this formula, one built by analogy with a form of ZrMnSi₂, in space group Immm, lies 15 meV per atom above the crystal.", "The relaxed crystal is itself among the listed phases, one from the Materials Project, and the Materials Project or the COD lists a sample in its space group.", "No lower state came from starting with parallel or opposed spins."]}, "run_times": {"relaxation_and_ground_state": ["The learned potential PET-MAD, first guess at the structure, which DFT may not use (48 atoms): 16 s on 4 vCPUs (AMD EPYC).", "Our DFT code, r²SCAN single point, 15 runs: from 10 s (48 atoms, 54 k-points, light settings) to 84 s (96 atoms, 24 k-points, spin-polarised, light settings) on 16 vCPUs, summing to 8.9 min.", "Our DFT code, r²SCAN relaxation (48 atoms, 54 k-points, 5 steps): 33 s on 16 vCPUs (AMD EPYC).", "Our DFT code, r²SCAN single point with band energies (48 atoms, 72 k-points, bands at 93 k-points): 70 s on 16 vCPUs (AMD EPYC).", "Our DFT code, r²SCAN single point with density of states (48 atoms, 36 k-points, 288-point k-mesh for the density of states): 44 s on 16 vCPUs (AMD EPYC).", "Our DFT code, r²SCAN+SOC single point with density of states (48 atoms, 36 k-points, 288-point k-mesh for the density of states): 2.5 min on 16 vCPUs (AMD EPYC).", "Together these used 3.7 vCPU-hours."]}}